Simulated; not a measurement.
{"formula": "Ba2SrAg3", "space_group": "P4/mmm", "property": "electric field gradients and quadrupole couplings", "method": {"name": "r²SCAN", "program": "dft", "known_error": "In our tests on 74 crystals, 83 quadrupole couplings of various elements lay typically 10% from the measured ones, and within 25% four times in five, though small ones can be far off."}, "notes": ["The gradients are for atoms at rest. Vzz is the tensor's principal value of largest size. A coupling is the size of eQVzz/h, for the isotope's tabulated quadrupole moment Q (Stone, IAEA, INDC(NDS)-0833, 2021). A site's number counts its element's sites in the structure's order."], "caution": "Some of these results are doubtful; see the notes after them.", "values": {"sites": {"Ba": {"Vzz_1e21_V_per_m2": -1.79, "asymmetry": 0.0, "Vzz_axis": "along c (towards a neighbouring Sr)", "isotope": "137Ba", "quadrupole_coupling_size_MHz": 10.2, "highest_NQR_line_MHz": 5.1}, "Sr": {"Vzz_1e21_V_per_m2": 3.7, "asymmetry": 0.0, "isotope": "87Sr", "quadrupole_coupling_size_MHz": 27.3, "highest_NQR_line_MHz": 4.55}, "Ag1": {"Vzz_1e21_V_per_m2": 0.58, "asymmetry": 0.0}, "Ag2": {"Vzz_1e21_V_per_m2": -0.53, "asymmetry": 0.0}}}, "structure": {"cell": {"a": 4.041, "c": 11.939}, "sites": [["Ba", "2g", 0, 0, 0.3285], ["Sr", "1a", 0, 0, 0], ["Ag", "1d", 0.5, 0.5, 0.5], ["Ag", "2h", 0.5, 0.5, 0.1474]], "relaxed_in": "r²SCAN", "starting_structure": "a calculated one from the Alexandria database"}, "ground_state": {"method": "r²SCAN", "program": "dft", "energy_above_hull_meV_per_atom": 49, "magnetic_order": "none"}, "notes_on_the_results": {"notes": ["At Sr, Ag1 and Ag2, a coarser mesh of k-points may change the gradient by up to a quarter, or by 0.04 × 10²¹ V/m² where it is small."]}, "run_times": {"this_property": ["r²SCAN single point with electric field gradients (6 atoms, 1,960 k-points): 11 s on 16 vCPUs (AMD EPYC).", "r²SCAN single point with electric field gradients (6 atoms, 968 k-points): 25 s on 4 vCPUs (Intel Xeon).", "Together these used 4.6 vCPU-minutes."]}}